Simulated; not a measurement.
{"formula": "Y3ONSe2", "space_group": "C2/m", "property": "refractive index and optical absorption", "method": {"name": "r²SCAN by independent particles, moved to HSE06's gap, without excitons, local fields, phonons or spin–orbit coupling", "program": "dft", "known_error": "In our tests on 54 crystals with direct gaps over 1.2 eV, it missed the refractive index measured below the gap by 3% on average, while Abbe numbers were about a quarter too high, and absorption near the edge was often only half the measured."}, "notes": ["The onsets share the error of HSE06's gap. In our tests on 150 semiconductors to which it gave 1 to 4 eV, HSE06 missed the measured gap by 0.3 eV on average, and was up to about 1 eV too narrow in ionic ones.", "Coordinates of k are in the reciprocal axes of the conventional cell.", "The remaining notes are on the crystal's structure and ground state.", "The gap in r²SCAN is typically 20 to 30% too narrow, by our tests."], "values": {"refractive_index_at_long_wavelengths": 2.4, "electronic_permittivity": 5.77, "refractive_index_at_589_nm": 2.53, "refractive_index_at_589_nm_by_polarisation": {"at 41° from c": 2.49, "at 49° from a": 2.55, "along b": 2.56}, "birefringence_at_long_wavelengths": 0.051, "birefringence_at_589_nm": 0.071, "abbe_number": 14, "onset_of_direct_absorption_at_1_per_μm_eV": 3.35, "onset_above_band_gap_eV": 0.31, "onset_of_direct_absorption_at_10_per_μm_eV": 3.67, "direct_absorption_at_589_nm_per_μm": 0, "efficiency_of_an_ideal_solar_cell_0.5_μm_thick_by_direct_absorption_percent": 2.2}, "structure": {"cell": {"a": 15.497, "b": 3.902, "c": 9.721, "beta": 98.17}, "sites": [["Y", "4i", 0.0478, 0, 0.2573], ["Y", "4i", 0.1939, 0, 0.6751], ["Y", "4i", 0.393, 0, 0.0564], ["O", "4i", 0.4622, 0, 0.8627], ["N", "4i", 0.0948, 0, 0.8103], ["Se", "4i", 0.2145, 0, 0.1495], ["Se", "4i", 0.3695, 0, 0.5301]], "relaxed_in": "r²SCAN", "starting_structure": "a calculated one, made by putting other elements into a structure from the Materials Project or the Crystallography Open Database and relaxing it with the learned potential PET-OMat"}, "ground_state": {"method": "r²SCAN", "program": "dft", "energy_above_hull_meV_per_atom": 2, "magnetic_order": "none"}, "notes_on_the_results": {"notes": ["Every transition is moved up by 0.48 eV, which makes the least direct gap 3.04 eV, as in HSE06. That is also its band gap.", "The transition across r²SCAN's least direct gap, at the zone-boundary point k = (1, 0, 0), is forbidden or nearly so: its Kane energy 2|p|²/m is under 0.01 eV. The first transition at that point whose mean Kane energy is 1 eV or more lies 0.45 eV higher.", "Direct absorption that is under 1 per μm, but can still matter in a thick piece, begins at the least direct gap of 3.04 eV.", "Some polarisation reaches 1 per μm at 3.30 eV, and at 3.57 eV all of them do, a spread of 0.27 eV. The first polarisation lies nearly perpendicular to the ab plane and the last at 18° from a, 79° apart.", "Up to 10 eV, the mean ε₂, smoothed, has a peak of 8.3 at 5.8 eV.", "Sunlight (AM1.5G) offers 1.7 mA/cm² above the band gap of 3.04 eV, of which a film 500 nm thick on a mirror, with no reflection at its front, absorbs 0.9. With only the radiative loss of a perfect absorber with that gap, a film's efficiency would be 2.2%."]}, "run_times": {"this_property": ["HSE06 single point with band energies (14 atoms, 36 k-points, bands at 4 k-points): 32 s on 16 vCPUs (AMD EPYC).", "r²SCAN single point with independent-particle optics, 2 runs (14 atoms, 60 k-points): 24 s (1 k-point for the optics, 57 empty bands) and 9.5 min (86 empty bands) on 4 vCPUs (AMD EPYC).", "Together these used 48 vCPU-minutes."]}}